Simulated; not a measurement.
{"formula": "C20H22Cl2CuN2O2", "space_group": "P-1", "property": "effective masses", "method": {"name": "r²SCAN+rVV10 without spin–orbit coupling or phonons, as the bare bands' conductivity masses, averaged over each edge's carriers at 300 K", "program": "The DFT code and BoltzTraP2 26.3.1"}, "notes": ["A carrier's mass is the harmonic mean over directions.", "The distance to the next band is the least at one k-point, among the states within 0.1 eV of the edge.", "A density-of-states mass is that of one band with both spins which would hold as many carriers.", "The moments are held in their order, which a real crystal may have lost at 300 K. Another order, even of nearly the same energy, can halve or double a heavy mass.", "Values are capped at 50 mₑ. A heavier mass is only rough, and the interpolation's noise can make it far too light.", "Coordinates of k are in the reciprocal axes of the conventional cell.", "The remaining notes are on the crystal's structure and ground state.", "r²SCAN binds monovalent Cu in oxides too weakly against divalent Cu and the metal, by about 0.1 eV for each Cu atom in our test against measurement. So it makes Cu₂O unstable against CuO and Cu, though the real one is stable.", "Without a U, the gap in r²SCAN+rVV10 of a compound with moments on an open d shell can be several times too narrow.", "r²SCAN+rVV10 can choose the wrong magnetic order, or give one to a crystal that really has none."], "caution": "Some of these results are doubtful; see the notes after them.", "values": {"electron_mass_mₑ": 14, "electron_masses_by_direction_mₑ": {"along [1−11]": 5.0, "at 12° from [1−1−1]": "over 50", "at 15° from [11−1]": "over 50"}, "electron_density_of_states_mass_mₑ": 8.1, "effective_density_of_conduction_states_at_300_K_per_cm3": 5.8e+20, "conduction_bottom_at": "zone-boundary point k = (0, 0.5, 0)", "distance_to_the_next_conduction_band_of_its_spin_eV": 0.52, "distance_to_the_conduction_bottom_of_the_other_spin_eV": 0.55, "hole_mass_mₑ": 6.0, "hole_masses_by_direction_mₑ": {"at 17° from [1−11]": 3.0, "at 23° from b": 8.2, "at 17° from [11−1]": 22}, "hole_density_of_states_mass_mₑ": 3.4, "effective_density_of_valence_states_at_300_K_per_cm3": 1.6e+20, "valence_top_at": "Γ", "distance_to_the_next_valence_band_of_its_spin_eV": 0.12, "distance_to_the_valence_top_of_the_other_spin_eV": 0.08}, "structure": {"cell": {"a": 7.01, "b": 8.431, "c": 8.95, "alpha": 63.59, "beta": 81.7, "gamma": 73.41}, "sites": [["N", "2i", 0.2285, 0.8391, 0.1546], ["H", "2i", 0.0091, 0.5355, 0.6146], ["H", "2i", 0.1049, 0.5316, 0.8702], ["H", "2i", 0.2459, 0.6201, 0.1045], ["H", "2i", 0.3359, 0.9103, 0.5336], ["H", "2i", 0.3595, 0.4883, 0.4023], ["H", "2i", 0.377, 0.7665, 0.3658], ["H", "2i", 0.4046, 0.2037, 0.982], ["H", "2i", 0.4181, 0.8309, 0.8769], ["H", "2i", 0.4117, 0.3852, 0.0282], ["H", "2i", 0.4161, 0.4422, 0.6781], ["H", "2i", 0.4795, 0.5995, 0.729], ["Cu", "1a", 0, 0, 0], ["C", "2i", 0.0111, 0.6547, 0.7807], ["C", "2i", 0.0436, 0.3433, 0.3622], ["C", "2i", 0.0541, 0.1897, 0.1846], ["C", "2i", 0.168, 0.1855, 0.4754], ["C", "2i", 0.1822, 0.0312, 0.3016], ["C", "2i", 0.2382, 0.032, 0.4457], ["C", "2i", 0.2667, 0.8699, 0.2745], ["C", "2i", 0.3505, 0.6727, 0.1377], ["C", "2i", 0.4593, 0.5227, 0.2933], ["C", "2i", 0.4963, 0.7326, 0.9917], ["O", "2i", 0.0005, 0.8014, 0.9518], ["Cl", "2i", 0.2314, 0.183, 0.6583]], "relaxed_in": "r²SCAN+rVV10", "starting_structure": "a measured one from the Crystallography Open Database"}, "ground_state": {"method": "r²SCAN+rVV10", "program": "dft", "energy_above_hull_meV_per_atom": 227, "magnetic_order": "ferromagnetic", "kind_of_order_is_decided_in_this_method": false}, "notes_on_the_results": {"notes": ["Electrons, whose edge lies at the zone-boundary point k = (0, 0.5, 0): 5.03 mₑ along [1−11], 71 at 12° from [1−1−1] and 520 at 15° from [11−1], with a harmonic mean of 14.0. Their density-of-states mass, that of one band with both spins which would hold as many carriers as all their valleys do, is 8.12 mₑ. At the edge's own wavevector, the next band of its spin lies 0.75 eV higher. Among the states within 0.1 eV of the edge, that vertical distance falls to about 0.52 eV. The other spin's edge lies about 0.55 eV higher.", "The gap of these bands, 1.56 eV, is well under HSE06's, 2.96, but HSE06 can overstate the gaps of such compounds, so either may be the nearer.", "The remaining notes are on the crystal's structure and ground state.", "Its volume ends 7% smaller than in the measured structure from which it began. The calculation leaves out thermal and zero-point expansion.", "The magnetic order is undecided, since the lowest states are too close to rank with confidence. The spins lie 7.0 Å or more apart and hardly couple, so they would be paramagnetic at all but the lowest temperatures.", "The gap depends on the order: in r²SCAN+rVV10 and on the same k-points, another state, with opposed spins and no net moment, has a gap that is 0.07 eV wider."], "on_the_method": {"known_error": "We have no test on magnets or on crystals of molecules or on bands as narrow as its electrons' and holes', whose masses depend strongly on the functional, and whose real carriers often hop as small polarons."}}, "run_times": {"this_property": ["r²SCAN+rVV10 single point with band energies, 5 runs (49 atoms, 96 k-points, spin-polarised): from 51 s (bands at 65 k-points) to 1.9 min (bands at 320 k-points) on 16 vCPUs, summing to 6.7 min.", "BoltzTraP2, band interpolation and Boltzmann transport (49 atoms, 6 bands, 388 irreducible k-points): 7 s on 4 vCPUs (AMD EPYC).", "Together these used 1.8 vCPU-hours."]}}